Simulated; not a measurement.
{"series": "Mo(CH2CHCH2)Cp(CO)2* (Cp is cyclopentadienyl, C5H5), on the clean faces of conductors", "what_changes": "the face", "about": "These values are gathered from the members' own records, and the series may have further members that aren't given here. A pair of members is compared in the methods that have both. The methods disagree on it if two put it in opposite orders, each by more than any stated margin, and it's otherwise too close to tell if one is within that margin. Signs are counted likewise. A percentage is null where the mean size is within the margin. Agreement between methods doesn't show that they're right.", "quantities": [{"quantity": "the energy of Mo(CH2CHCH2)Cp(CO)2(g) → Mo(CH2CHCH2)Cp(CO)2*, in eV", "methods_and_checks": ["Plane-wave PAW DFT. rev-vdW-DF2 made the structures and vibrations, from starts that learned potentials proposed, and r²SCAN+rVV10, optB88-vdW and RPBE are single points on those structures. optB88-vdW is close kin to rev-vdW-DF2, so their agreement shows little, and RPBE has no dispersion, so it binds large fragments too weakly. A star marks what is adsorbed. Each fragment is alone in its cell on a clean face, where a film that grows is crowded and rough. Energies are electronic, with no zero-point energy unless they say so. Against 9 binding energies of H, O and small molecules on Ru, Rh and Ir, derived from measurements, the mean absolute error was 0.33 eV (29% of the mean size) in rev-vdW-DF2, 0.49 (43%) in r²SCAN+rVV10, 0.33 (29%) in optB88-vdW and 0.29 (25%) in RPBE. In rev-vdW-DF2, all of them were too strong. RPBE's error is mostly that of NH₃ and two alkanes, which it binds too weakly or not at all. In rev-vdW-DF2, 7 differences between them of over 0.2 eV (0.61 on average) were 25% off, and 100% had the right sign. So rev-vdW-DF2 missed our pass mark (0.2 eV and 25%, with differences under 50% off and 85% right in sign). Trends between faces are barely tested. No measured case had a halogen, a precursor or a large ligand, or was on Mo or a compound. In all 26 whole reactions that were checked against tabulated enthalpies (of metal halides, carbonyls and RuO₄), all four methods put the way from the gaseous precursor to the film too far uphill, by a mean 1.6 to 1.9 eV a molecule (47% to 57% of the mean size). Their spread doesn't show this error, and how it's shared among the steps is unknown."], "members": [{"member": "Mo(110)", "rev-vdW-DF2": -5.17, "r²SCAN+rVV10": -5.74, "optB88-vdW": -4.85, "RPBE": -2.33}, {"member": "Mo(111)", "note": "In DFT 1 of its 6 starts didn't stay whole, and the lowest of those became MoCp(CO)* + CH2CHCH2* + CO*, so this minimum may be a high and short-lived one, whose energy is no guide to how strongly the face binds it.", "rev-vdW-DF2": -4.98, "r²SCAN+rVV10": -5.6, "optB88-vdW": -4.72, "RPBE": -2.25}, {"member": "Mo(321)", "note": "It has a ring that lies on the slab, and holds its Mo by only one carbon, so it's well on the way to splitting. In DFT 1 of its 5 starts didn't stay whole, and the lowest of those became MoCp(CO)2* + CH2CHCH2*, so this minimum may be a high and short-lived one, whose energy is no guide to how strongly the face binds it.", "rev-vdW-DF2": -5.69, "r²SCAN+rVV10": -6.36, "optB88-vdW": -5.18, "RPBE": -2.35}], "agreement": {"margin": 0.05, "all methods but RPBE": {"on_each_member's_sign": {"agree": 3, "disagree": 0}, "on_each_pair's_order": {"agree": 3, "disagree": 0}}, "all methods": {"on_each_member's_sign": {"agree": 3, "disagree": 0}, "on_each_pair's_order": {"agree": 2, "disagree": 0, "too_close_to_tell": 1}}, "r²SCAN+rVV10 against rev-vdW-DF2": {"on_each_member's_sign": {"agree": 3, "disagree": 0}, "on_each_pair's_order": {"agree": 3, "disagree": 0}, "mean_difference": -0.62, "mean_absolute_difference_as_percent_of_the_mean_size": 11.7, "mean_absolute_difference_in_changes_between_members_as_percent_of_their_mean_size": 14.1}, "optB88-vdW against rev-vdW-DF2": {"on_each_member's_sign": {"agree": 3, "disagree": 0}, "on_each_pair's_order": {"agree": 3, "disagree": 0}, "mean_difference": 0.363, "mean_absolute_difference_as_percent_of_the_mean_size": 6.9, "mean_absolute_difference_in_changes_between_members_as_percent_of_their_mean_size": 35.2}, "RPBE against rev-vdW-DF2": {"on_each_member's_sign": {"agree": 3, "disagree": 0}, "on_each_pair's_order": {"agree": 2, "disagree": 0, "too_close_to_tell": 1}, "mean_difference": 2.97, "mean_absolute_difference_as_percent_of_the_mean_size": 56.2, "mean_absolute_difference_in_changes_between_members_as_percent_of_their_mean_size": 85.9}}}]}